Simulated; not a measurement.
{"formula": "SrGa2Cl8", "space_group": "P2/c", "property": "relaxed structure and formation energy", "method": {"name": "r²SCAN+rVV10", "program": "dft", "known_error": "On layered crystals in our tests, it missed measured formation enthalpies by 0.08 eV per atom and volumes by 1.9% on average. Its competing phases and elements may have used any of our builds. Put on one zero, their energies agreed within 0.13 meV per atom in nine of ten, but about one magnetic run in fifty ended in another state."}, "notes": ["DFT took every step of the relaxation. No distortion of lower symmetry was looked for, except any that an order of spins or orbitals brings, so the crystal may be unstable against one.", "The hull is built from a list of measured and predicted phases of these elements, in the same method. Most of those were relaxed by a learned potential and then loosely by DFT, which in a few left the potential's cell as it was.", "A label such as Cl1 counts that element's sites, in the structure's order.", "Our list of phases has no other structure of this formula, so none was compared.", "The gap of a halide in r²SCAN+rVV10 is typically 25 to 35% too narrow, by our tests."], "caution": "Some of these results are doubtful; see the notes after them.", "values": {"formation_energy_eV_per_atom": -1.839, "energy_above_hull_meV_per_atom": 0, "cohesive_energy_eV_per_atom": 3.52, "band_gap_eV": 4.78, "gap_is_direct": true, "least_direct_gap_eV": 4.78, "density_g_per_cm3": 2.82, "volume_Å3_per_atom": 27.35, "magnetic_order": "none", "dimensions_of_bonding": 2, "is_polar": false, "nearest_neighbours_Å": {"Ga–Cl": 2.18, "Sr–Cl": 3.0}, "neighbours": {"Sr": "8 Cl at 3.00 to 3.04 Å [SrCl₈ triangular dodecahedron]", "Ga": "4 Cl (2 at 2.18 and 2 at 2.19 Å) [GaCl₄ tetrahedron, angles 103 to 114°]", "Cl1": "1 Ga at 2.19 Å and 1 Sr at 3.04 Å", "Cl2": "1 Ga at 2.18 Å and 1 Sr at 3.00 Å", "Cl3": "1 Ga at 2.18 Å and 1 Sr at 3.01 Å", "Cl4": "1 Ga at 2.19 Å and 1 Sr at 3.03 Å"}, "shortest_distances_of_other_pairs_Å": {"Sr–Ga": 3.82}, "lowest_mixture_of_other_formulas": [{"formula": "GaCl3", "space_group": "P2_1/c", "share_of_atoms": 0.727, "formation_energy_eV_per_atom": -1.366, "structure_is_by_analogy": true}, {"formula": "SrCl2", "space_group": "Pnma", "share_of_atoms": 0.273, "formation_energy_eV_per_atom": -2.932, "structure_is_by_analogy": true}], "energy_above_that_mixture_meV_per_atom": -46}, "structure": {"cell": {"a": 6.696, "b": 6.976, "c": 12.892, "beta": 92.33}, "sites": [["Sr", "2e", 0, 0.1748, 0.25], ["Ga", "4g", 0.18, 0.2536, 0.9131], ["Cl", "4g", 0.1289, 0.1637, 0.6197], ["Cl", "4g", 0.231, 0.3357, 0.0755], ["Cl", "4g", 0.2694, 0.4964, 0.3242], ["Cl", "4g", 0.3534, 0.002, 0.8695]], "relaxed_in": "r²SCAN+rVV10", "before_relaxation": {"source": "a guess, made by putting other elements into another crystal's structure, and relaxing or resizing it with learned potentials", "space_group": "P2/c", "cell": {"a": 7.422, "b": 7.044, "c": 12.75, "beta": 94.56}, "sites": [["Sr", "2e", 0, 0.1589, 0.25], ["Ga", "4g", 0.1771, 0.2638, 0.922], ["Cl", "4g", 0.1049, 0.1774, 0.6116], ["Cl", "4g", 0.2405, 0.3159, 0.0899], ["Cl", "4g", 0.2447, 0.4736, 0.3426], ["Cl", "4g", 0.3336, 0.0262, 0.8656]]}}, "notes_on_the_results": {"notes": ["Through its 8 Cl, Sr shares edges with 2 Ga, and corners with 4 Ga. Through its 4 Cl, Ga shares an edge with 1 Sr, and corners with 2 Sr.", "The strongest bonds, judged by their lengths, form layers, and the shortest contact between those is Cl–Cl at 3.64 Å.", "Started from a learned potential's guess instead, DFT relaxes the crystal into another form, which isn't clearly lower.", "The formation energy is relative to fcc Sr (ferromagnetic in r²SCAN+rVV10, unlike the real metal; the moments lower that metal by about 8 meV per Sr atom), α-Ga and Cl₂ molecules.", "The GaCl₃ in the mixture lies 5 meV per atom below a measured form, which is in space group C2/m (COD 8103997).", "The SrCl₂ in the mixture lies 9 meV per atom below a measured form, which is in space group Fm-3m (COD 1541509).", "No moments survive from a start with parallel spins.", "The band gap is direct, at Γ."]}, "run_times": {"relaxation_and_ground_state": ["The learned potential PET-MAD, first guess at the structure, which DFT may not use (22 atoms): 13 s on 4 vCPUs (Intel Xeon).", "r²SCAN+rVV10 single point, 2 runs (22 atoms, 18 k-points, spin-polarised): 9 to 12 s each on 16 vCPUs (AMD EPYC).", "r²SCAN+rVV10 relaxation, 6 runs (22 atoms): from 6 s (12 k-points, 2 steps) to 34 s (60 k-points, 2 steps) on 16 vCPUs, summing to 1.8 min.", "r²SCAN+rVV10 single point with band energies, 2 runs (22 atoms, 18 k-points): 10 s (bands at 12 k-points) and 24 s (bands at 66 k-points) on 16 vCPUs (Intel Xeon).", "Together these used 45 vCPU-minutes."]}}